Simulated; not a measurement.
{"formula": "TiPt8", "space_group": "I4/mmm", "property": "Bader charges", "method": {"name": "r²SCAN, with Bader's analysis of the density", "program": "our DFT code", "known_error": "In our tests on over 100 crystals, our DFT code's and VASP's mean charges of an element differed by 0.01 e in the median, and by about 0.3 e at most, in perchlorates, where our DFT code's match a calculation with all the electrons."}, "notes": ["Sites are numbered by element in the order of the structure's list, and are given only where an element's atoms differ by 0.05 e or more.", "A Bader charge is not an oxidation state: in a salt it's usually smaller, and in an alloy it also counts how the atoms share the space.", "Our own script averages the atoms' charges, and gives any maximum of the density on a bond between two like atoms of a non-metal or metalloid to those atoms.", "Electrons between the atoms, as in an electride, count as an atom's unless the density has a maximum there.", "The values leave out spin–orbit coupling."], "values": {"mean_charges_e": {"Ti": 1.72, "Pt": -0.22}, "charges_of_unlike_sites_e": {"Pt1": -0.25, "Pt2": -0.18}, "mean_basin_volumes_Å3": {"Ti": 8.5, "Pt": 16.0}}, "structure": {"cell": {"a": 8.346, "c": 3.915}, "sites": [["Ti", "2a", 0, 0, 0], ["Pt", "8h", 0.3382, 0.3382, 0], ["Pt", "8i", 0.3289, 0, 0]], "relaxed_in": "r²SCAN", "starting_structure": "a measured one from the Crystallography Open Database"}, "ground_state": {"method": "r²SCAN", "program": "our DFT code", "energy_above_hull_meV_per_atom": 0, "magnetic_order": "none"}, "run_times": {"this_property": ["Our DFT code, r²SCAN single point with Bader charges (9 atoms, 648 k-points): 14 s on 4 vCPUs (AMD EPYC)."]}}